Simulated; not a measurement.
{"formula": "Cu3NbTe4", "space_group": "P-43m", "property": "point defect", "of": {"defect": "Yb on Cu's site"}, "method": {"name": "r²SCAN+rVV10 supercell at one k-point, searched from several starting structures in PBEsol, corrected for its size, and set against HSE06's band edges", "program": "VASP 6.6.1, with our DFT code for the band edges and the permittivity, and pydefect 0.10.1 for the correction", "known_error": "Levels of a 4f shell weren't checked against measurement, but in r²SCAN Eu's lay 1.1 and 2.9 eV nearer the valence band, in two crystals, than an empirical model of spectra puts them; formation energies were 0.5 eV off for Schottky and Frenkel pairs, nearly all in halides, and a like calculation of neutral oxygen vacancies was 0.8 eV off."}, "notes": ["Charges from +2 to −1 were calculated, in a supercell of 48 atoms whose images lie 10.2 Å apart. There, at one mean-value k-point, away from Γ, VASP relaxed 16 defect structures with PBEsol, and then, with r²SCAN+rVV10, the best at each charge that the defect held. A relaxation stops, often at its first step in the second functional, once it is predicted to gain under 4 meV more in the first or 8 meV in the second, and that gain is counted. One that runs out of steps may have up to 50 meV left. The size correction (after Kumagai and Oba) uses a static permittivity of 9.8.", "The remaining notes are on the crystal's structure and ground state.", "r²SCAN+rVV10 puts Cu's and Ag's filled d levels too high, so such a compound's gap is typically 0.6 to 1.1 eV too narrow, and can close."], "caution": "Some of these results are doubtful; see the notes after them.", "structure": {"cell": {"a": 5.906}, "sites": [["Cu", "3c", 0, 0.5, 0.5], ["Nb", "1b", 0.5, 0.5, 0.5], ["Te", "4e", 0.2408, 0.2408, 0.2408]], "relaxed_in": "r²SCAN+rVV10", "starting_structure": "a calculated one from the Materials Project"}, "values": {"stable_charges": null, "transition_levels": null, "formation_energy_with_fermi_level_at_valence_band_top_eV": null, "formation_energy_with_fermi_level_in_mid_gap_eV": null}, "ground_state": {"method": "r²SCAN+rVV10", "program": "our DFT code", "energy_above_hull_meV_per_atom": 0, "magnetic_order": "none"}, "notes_on_the_results": {"notes": ["The band edges are HSE06's, by our DFT code, 1.5 eV apart. Aligned by the mean electrostatic potential, HSE06's valence-band top lies 0.34 eV below r²SCAN+rVV10's, and its conduction-band bottom 0.11 eV above r²SCAN+rVV10's, whose gap is 1.07 eV with the supercell's settings. These values leave out spin–orbit coupling, which narrows the ground state's gap by 0.08 eV. Unless it is said below, a deep level stays put while those edges move, so its depth changes by that edge's shift.", "The defect's levels aren't settled, since at a charge of +2, +1 and 0 a run didn't finish or didn't settle.", "The study goes on without counting those runs of the defect, so none of the numbers below is settled. That leaves no calculated state at a charge of +2, though one there may be stable. It may lie far lower, so any formation energy below may be far too high, and any charge beyond those that were calculated is a guess. As the Fermi level rises through the gap, the defect's charge goes from +1 to 0. (+1/0) lies 1.09 eV above the valence-band top and 0.43 eV below the conduction-band bottom.", "At a charge of +1, it has 5 Te at 2.88 to 3.17 Å, 2 Cu at 3.09 Å and 1 Nb at 3.08 Å, where Cu had 4 Te at 2.59 Å and 2 Nb at 2.95 Å (of which 1 Nb is now 4.16 Å away and 1 Te is now 4.18 Å away), and lies 2.0 Å off the site, and one Te atom has moved 0.8 Å away from the defect's site. At a charge of 0, with one unpaired electron and 61% of the atoms' spin on one Nb, it has 5 Te at 2.88 to 3.21 Å, 1 Nb at 3.02 Å and 2 Cu at 3.11 Å, where Cu had 4 Te at 2.59 Å and 2 Nb at 2.95 Å (of which 1 Nb is now 4.11 Å away and 1 Te is now 4.09 Å away), and lies 1.9 Å off the site, and one Te atom has moved 0.8 Å away from the defect's site.", "Formation energy, not settled: 2.14 eV with the Fermi level in mid-gap (1.38 eV at the valence-band top and 2.47 eV at the conduction-band bottom), under the conditions of growth that favour the defect most, with chemical potentials, counted from the elements at 0 K, of −3.27 eV for Yb and 0.00 eV for Cu, in equilibrium with elemental Cu, solid NbTe₂ from the Materials Project and solid Yb₅Te₆ from our own calculations.", "At a charge of 0 the defect can capture a hole from the valence-band top, which frees 1.09 eV. Its luminescence isn't settled, since its levels aren't, so these numbers are only for information. The atoms then move, by 2.3 amu^½ Å in mass-weighted distance, and give 0.11 eV to phonons, so the emission peaks at 0.99 eV. By the forces that set off that motion, the phonons' mean energy is 15 meV, and so the Huang–Rhys factor is 7.0. That makes the band 0.10 eV wide at half its height in the cold, and 0.18 eV at 300 K. The two states' parabolas cross 2.3 eV up, which is the classical barrier to capture without light. Any error in HSE06's gap passes into these energies.", "At a charge of +2, +1 and 0 at least one starting structure didn't settle, or rearranged the whole cell, and is left out. Where Yb has a partly filled d or f shell, its levels are less sure, since r²SCAN misplaces such a shell. Spin–orbit coupling is left out, though it is strong in the f shell of Yb.", "At a charge of +1 it has moved so far that it is really an interstitial beside a vacancy. Only the nearest neighbours are listed, so longer bonds may be left out."]}, "run_times": {"this_property": ["Our DFT code, r²SCAN single point, 2 runs (8 atoms): 13 s (256 k-points) and 15 s (54 k-points) on 4 vCPUs.", "Our DFT code, r²SCAN single point with band energies, 3 runs (8 atoms): from 7 s (54 k-points, bands at 19 k-points) to 11 s (5×5×5 k-mesh, bands at 4 k-points) on 4 vCPUs (Intel Xeon), summing to 26 s.", "Our DFT code, HSE06 single point with band energies (8 atoms, 5×5×5 k-mesh, bands at 5 k-points): 77 s on 16 vCPUs (AMD EPYC).", "Our DFT code, r²SCAN DFPT Γ-point phonons, permittivity and Born charges with their ground state (8 atoms, 5×5×5 k-mesh, further k-points of its own for the field's response): 90 s on 16 vCPUs (AMD EPYC).", "pydefect, finite-size charge corrections, 16 runs: 2 to 4 s each on 4 vCPUs, summing to 38 s.", "Its runs, timed or not, include those on the perfect crystal, and any on an element, but not those behind its hull of competing phases."]}}